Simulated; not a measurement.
{"formula": "Ba3CeRe2N8", "space_group": "P-3m1", "property": "effective masses", "method": {"name": "r²SCAN without spin–orbit coupling or phonons, as the bare bands' conductivity masses, averaged over each edge's carriers at 300 K", "program": "The DFT code and BoltzTraP2 26.3.1"}, "notes": ["A carrier's mass is the harmonic mean over directions.", "The distance to the next band is the least at one k-point, among the states within 0.1 eV of the edge.", "A density-of-states mass gives the effective density of states at 300 K, and can lie under the conductivity mass where a band isn't parabolic.", "Spin–orbit coupling on its heavy atoms can change the masses markedly.", "Values are capped at 50 mₑ. A heavier mass is only rough, and the interpolation's noise can make it far too light.", "The remaining notes are on the crystal's structure and ground state.", "The gap in r²SCAN is typically 20 to 30% too narrow, by our tests.", "With spin–orbit coupling a gap in r²SCAN is usually too narrow, so it needn't be nearer the real one than the gap without."], "caution": "Some of these results are doubtful; see the notes after them.", "values": {"electron_mass_mₑ": 34, "electron_masses_by_direction_mₑ": {"in the ab plane": 26, "along c": "over 50"}, "electron_density_of_states_mass_mₑ": 30, "effective_density_of_conduction_states_at_300_K_per_cm3": 4.1e+21, "conduction_bottom_at": "A", "distance_to_the_next_conduction_band_eV": 0.0, "hole_mass_mₑ": 1.4, "hole_density_of_states_mass_mₑ": 3.9, "effective_density_of_valence_states_at_300_K_per_cm3": 1.9e+20, "valence_top_at": "M", "distance_to_the_next_valence_band_eV": 0.22}, "structure": {"cell": {"a": 6.118, "c": 7.782}, "sites": [["Ba", "1a", 0, 0, 0], ["Ba", "2d", "1/3", "2/3", 0.3297], ["Ce", "1b", 0, 0, 0.5], ["Re", "2d", "1/3", "2/3", 0.7736], ["N", "2d", "1/3", "2/3", 0.9986], ["N", "6i", 0.172, 0.828, 0.6889]], "relaxed_in": "r²SCAN", "starting_structure": "a calculated one from the Alexandria database"}, "ground_state": {"method": "r²SCAN", "program": "dft", "energy_above_hull_meV_per_atom": 0, "magnetic_order": "none"}, "notes_on_the_results": {"notes": ["Electrons, whose edge lies at A: 26.0 mₑ in the ab plane and 89 along c, with a harmonic mean of 34.1. Their density-of-states mass, with all bands and valleys, is 29.9 mₑ. Two bands meet at the edge, to within 5 meV.", "The conduction band may be cerium's 4f, which r²SCAN misplaces.", "The interpolation failed our checks on a uniform k-mesh of 288 points, so these masses are from one of 800, with any finer points near the band edges."], "on_the_method": {"known_error": "We have no test on bands as narrow as its electrons', whose masses depend strongly on the functional, and whose real carriers often hop as small polarons."}}, "run_times": {"this_property": ["r²SCAN single point with band energies, 4 runs (14 atoms, 36 k-points): from 6 s (bands at 1 k-point) to 11 s (bands at 29 k-points) on 4 vCPUs (AMD EPYC), summing to 33 s.", "r²SCAN single point with band energies, 9 runs (14 atoms, 36 k-points): from 5 s (bands at 94 k-points) to 52 s (bands at 756 k-points) on 16 vCPUs, summing to 2.7 min.", "BoltzTraP2, band interpolation and Boltzmann transport (14 atoms, 12 bands, 484 irreducible k-points): 10 s on 4 vCPUs (AMD EPYC).", "BoltzTraP2, band interpolation and Boltzmann transport (14 atoms, 12 bands, 1,386 irreducible k-points): 2.8 min on 32 vCPUs (Intel Xeon).", "Together these used 2.3 vCPU-hours."]}}